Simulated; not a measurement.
{"formula": "La2(HPO3)3·H2O", "space_group": "C2/c", "property": "a calculation that gave no result", "of": {"calculation": "Bader's analysis"}, "method": {"name": "Bader's analysis, for the crystal as relaxed in r²SCAN", "program": "dft"}, "notes": ["The remaining notes are on the crystal's structure and ground state.", "The gap in r²SCAN is typically 20 to 30% too narrow, by our tests."], "structure": {"cell": {"a": 20.881, "b": 6.711, "c": 14.147, "beta": 101.34}, "sites": [["La", "8f", 0.1132, 0.1162, 0.1555], ["La", "8f", 0.2167, 0.0003, 0.9159], ["H", "8f", 0.0035, 0.4036, 0.176], ["H", "8f", 0.0327, 0.2674, 0.862], ["H", "8f", 0.0609, 0.4435, 0.6731], ["H", "8f", 0.092, 0.4121, 0.4642], ["H", "8f", 0.1719, 0.3658, 0.7579], ["P", "8f", 0.0598, 0.0775, 0.8822], ["P", "8f", 0.1331, 0.3695, 0.5529], ["P", "8f", 0.216, 0.4932, 0.8149], ["O", "8f", 0.0049, 0.0702, 0.3772], ["O", "8f", 0.05, 0.4236, 0.1953], ["O", "8f", 0.0944, 0.2538, 0.6146], ["O", "8f", 0.1036, 0.0397, 0.8083], ["O", "8f", 0.1072, 0.0898, 0.9798], ["O", "8f", 0.1607, 0.432, 0.0976], ["O", "8f", 0.1806, 0.311, 0.3215], ["O", "8f", 0.1921, 0.2527, 0.5322], ["O", "8f", 0.2244, 0.0177, 0.7331], ["O", "8f", 0.2361, 0.3806, 0.912]], "relaxed_in": "r²SCAN", "starting_structure": "a calculated one from the Materials Project"}, "ground_state": {"method": "r²SCAN", "program": "dft", "energy_above_hull_meV_per_atom": 31, "magnetic_order": "none"}, "notes_on_the_results": {"notes": ["The DFT code has no result, since this run didn't finish."]}, "run_times": {"this_calculation": ["r²SCAN single point with Bader charges, stopped by an error, 3 runs (80 atoms, 48 k-points): 2.7 to 7.0 min each on 16 vCPUs (AMD EPYC), summing to 13 min."]}}